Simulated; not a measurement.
{"formula": "Rb2Se3", "space_group": "Cmc2_1", "property": "band gap under pressure", "method": {"name": "r²SCAN+rVV10, from cells of slightly less and more volume with the shape and atoms relaxed, at 0 K", "program": "dft", "known_error": "In our tests of r²SCAN on nine mostly stiff crystals without moments, the gap's dE/d ln V was on average 1.0 eV from the measured one and its dE/dP 7 meV per GPa, though a soft crystal's error per GPa can be many times that."}, "caution": "Some of these results are doubtful; see the notes after them.", "structure": {"cell": {"a": 7.766, "b": 10.853, "c": 7.838}, "sites": [["Rb", "4a", 0, 0.0802, 0], ["Rb", "4a", 0, 0.402, 0.2209], ["Se", "4a", 0, 0.2893, 0.6699], ["Se", "8b", 0.2411, 0.3377, 0.8473]], "relaxed_in": "r²SCAN+rVV10", "starting_structure": "a measured one from the Crystallography Open Database"}, "values": {"gap_slope_with_pressure_meV_per_GPa": -1.6, "gap_slope_with_log_volume_eV": 0.03, "least_direct_gap_slope_with_log_volume_eV": -0.19, "hydrostatic_bulk_modulus_GPa": 17.4}, "ground_state": {"method": "r²SCAN+rVV10", "program": "dft", "energy_above_hull_meV_per_atom": 0, "band_gap_eV": 0.96, "magnetic_order": "none"}, "notes_on_the_results": {"notes": ["With 2% less and more volume (steps of 0.02 in ln V), and the shape and atoms relaxed, the pressure changes by +0.37 and −0.33 GPa, which is a bulk modulus of 17.4 GPa. Each 1% of volume changes a by 0.26%, b by 0.32% and c by 0.42%.", "The r²SCAN+rVV10 gap changes by 0 meV when squeezed and by +1 meV when stretched, so dE/d ln V is 0.03 eV and dE/dP is −1.6 meV per GPa.", "The least direct gap changes by +4 meV when squeezed and by −4 meV when stretched, so its dE/d ln V is −0.19 eV and its dE/dP is 10.9 meV per GPa.", "A slope of under 1 eV in the volume is within the method's error, so even its sign is unsure.", "The remaining notes are on the crystal's structure and ground state.", "At its size, the gap in r²SCAN+rVV10 is typically 20 to 40% too narrow, by our tests, and can be under half the real one."]}, "run_times": {"this_property": ["r²SCAN+rVV10 relaxation in a fixed cell, 8 runs (10 atoms, 128 k-points): from 19 s (3 steps) to 32 s (5 steps) on 16 vCPUs (AMD EPYC), summing to 3.1 min.", "r²SCAN+rVV10 single point with band energies, 3 runs (10 atoms, 72 k-points, bands at 38 k-points): 8 to 13 s each on 16 vCPUs (AMD EPYC), summing to 31 s.", "Together these used 58 vCPU-minutes."]}}